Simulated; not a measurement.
{"formula": "C12H8Br2CoN4", "space_group": "Pnnm", "property": "band gap", "method": {"name": "HSE06, without phonons or spin–orbit coupling", "program": "dft", "known_error": "In our tests on 44 magnetic insulators of 3d metals, HSE06 missed the measured gap, mostly an edge of absorption, by 0.7 eV on average, and was usually too wide."}, "notes": ["The least direct gap is taken within one spin.", "HSE06's band edges were sought on its k-mesh, at points where the ground state's bands lie at or near their edges, and where its own levels pointed to a narrower gap. So a place that symmetry doesn't fix is usually taken from those bands, and is only rough.", "Excitations within a partly filled d shell can absorb light far below this gap.", "Coordinates of k are in the reciprocal axes of the conventional cell.", "The remaining notes are on the crystal's structure and ground state.", "r²SCAN+rVV10 can choose the wrong magnetic order, or give one to a crystal that really has none."], "caution": "The crystal's structure or ground state is in some doubt; see the notes after the results.", "structure": {"cell": {"a": 6.844, "b": 26.759, "c": 3.696}, "sites": [["Co", "2a", 0, 0, 0], ["C", "4g", 0.0601, 0.2003, 0], ["C", "4g", 0.009, 0.8878, 0], ["C", "4g", 0.0801, 0.839, 0], ["C", "4g", 0.282, 0.831, 0], ["C", "4g", 0.3195, 0.9201, 0], ["C", "4g", 0.4013, 0.8727, 0], ["N", "4g", 0.1843, 0.2296, 0], ["N", "4g", 0.1257, 0.9276, 0], ["H", "4g", 0.1461, 0.1048, 0], ["H", "4g", 0.3406, 0.7935, 0], ["H", "4g", 0.4104, 0.9532, 0], ["H", "4g", 0.4415, 0.1314, 0], ["Br", "4g", 0.2597, 0.529, 0]], "relaxed_in": "r²SCAN+rVV10", "starting_structure": "a measured one from the Crystallography Open Database"}, "values": {"band_gap_eV": 2.95, "gap_type": "indirect", "valence_top_at": "Γ", "conduction_bottom_at": "near k = (0.33, 0, 0.5)", "least_direct_gap_eV": 3.21, "least_direct_gap_at": "zone-boundary point k = (0, 0, 0.5)"}, "ground_state": {"method": "r²SCAN+rVV10", "program": "dft", "energy_above_hull_meV_per_atom": 286, "band_gap_eV": 1.6, "magnetic_order": "ferromagnetic", "kind_of_order_is_decided_in_this_method": false}, "notes_on_the_results": {"notes": ["Both edges belong to the majority spin.", "The remaining notes are on the crystal's structure and ground state.", "The crystal's relaxation moved far from the starting structure.", "Its volume ends 6% smaller than in the measured structure from which it began. The calculation leaves out thermal and zero-point expansion.", "An atom of Co has a shortest bond of 2.12 Å, against 2.33 in the starting structure.", "The magnetic order is undecided, since the lowest states are too close to rank with confidence."]}, "run_times": {"this_property": ["HSE06 single point with band energies (54 atoms, 18 k-points, bands at 7 k-points, spin-polarised): 88 s on 32 vCPUs (AMD EPYC)."]}}